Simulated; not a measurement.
{"formula": "SI2O6", "space_group": "C2/c", "property": "band gap under pressure", "method": {"name": "r²SCAN+rVV10, from cells of slightly less and more volume with the shape and atoms relaxed, at 0 K", "program": "dft", "known_error": "In our tests of r²SCAN on nine mostly stiff crystals without moments, the gap's dE/d ln V was on average 1.0 eV from the measured one and its dE/dP 7 meV per GPa, though a soft crystal's error per GPa can be many times that."}, "notes": ["Its molecules, chains or layers are only weakly bound to one another, so the modulus, and any slope per GPa, is rough.", "The slopes leave out spin–orbit coupling, which can change them.", "The remaining notes are on the crystal's structure and ground state.", "The gap in r²SCAN+rVV10 is typically 20 to 30% too narrow, by our tests."], "caution": "Some of these results are doubtful; see the notes after them.", "structure": {"cell": {"a": 15.198, "b": 4.681, "c": 9.826, "beta": 125.14}, "sites": [["S", "4e", 0, 0.1852, 0.25], ["I", "8f", 0.1635, 0.2898, 0.7531], ["O", "8f", 0.0215, 0.3615, 0.1471], ["O", "8f", 0.0947, 0.0025, 0.3686], ["O", "8f", 0.2159, 0.4902, 0.1417]], "relaxed_in": "r²SCAN+rVV10", "starting_structure": "a calculated one from the Materials Project"}, "values": {"gap_slope_with_pressure_meV_per_GPa": null, "gap_slope_with_log_volume_eV": null, "least_direct_gap_slope_with_log_volume_eV": -0.55, "hydrostatic_bulk_modulus_GPa": 26.6}, "ground_state": {"method": "r²SCAN+rVV10", "program": "dft", "energy_above_hull_meV_per_atom": 0, "band_gap_eV": 2.22, "band_gap_with_spin_orbit_eV": 2.12, "magnetic_order": "none"}, "notes_on_the_results": {"notes": ["With 2% less and more volume (steps of 0.02 in ln V), and the shape and atoms relaxed, the pressure changes by +0.58 and −0.48 GPa, which is a bulk modulus of 26.6 GPa. Each 1% of volume changes a by 0.05%, b by 0.17% and c by 0.59%, and the angles too.", "The r²SCAN+rVV10 gap changes by −12 meV when squeezed and by −8 meV when stretched. Those make no single slope, as the bottom of the conduction bands moves to another k-point when stretched. The squeezed side alone gives a dE/d ln V of 0.61 eV and the stretched side −0.40, and neither counts as a result.", "The least direct gap changes by +10 meV when squeezed and by −12 meV when stretched, so its dE/d ln V is −0.55 eV and its dE/dP is 20.8 meV per GPa.", "A slope of under 1 eV in the volume is within the method's error, so even its sign is unsure."]}, "run_times": {"this_property": ["r²SCAN+rVV10 relaxation in a fixed cell, 7 runs (18 atoms, 135 k-points): from 10 s (1 step) to 34 s (7 steps) on 16 vCPUs (AMD EPYC), summing to 2.8 min.", "r²SCAN+rVV10 single point with band energies, 3 runs (18 atoms, 40 k-points): from 7 s to 11 s (both of those: bands at 54 k-points) on 16 vCPUs (AMD EPYC), summing to 28 s.", "Together these used 51 vCPU-minutes."]}}